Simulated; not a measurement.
{"material": "amorphous Si₅₃Y₂₄Zr₂₃ oxynitride with 30% N", "family": "silicate glasses and oxynitrides", "design": {"base": "Si", "second": "Zr", "second_percent": 23, "third": "Y", "third_percent": 24, "fourth": null, "fourth_percent": 0, "nitrogen": 30}, "nominal_atomic_percent": {"N": 18.61, "O": 43.43, "Si": 20.12, "Y": 9.11, "Zr": 8.73}, "method": "One cell of this glass, which learned potentials quenched from the melt and DFT then relaxed. One cell's values scatter about the glass's. Springs kept the hot anions from pairing. So fast a quench leaves more disorder than a real glass has, and the composition may really crystallise or unmix. VASP then calculated the cells in r²SCAN+rVV10 at one k-point, without spin. A cell counts as relaxed if no force is over 0.15 eV/Å. A learned potential proposes how the ions follow a strain or a field, and directions in which it slides are pinned. That can leave one cell's modulus a fifth too high. The moduli are Voigt's averages, an upper bound. Neighbours are counted within 1.32 times the cation's usual distance to its three nearest anions, and their means are over the cations. The mean bond length averages each kind of bond's median. The formation energy is from the elements' crystals and molecules, whose runs had their own cutoff and k-meshes, with no correction. The electrons' responses are plain r²SCAN's. The spectrum is of independent electrons on a finer mesh, with the empty bands raised by HSE06's shift. Tauc's line is fitted where α is 30,000 to 200,000 per cm, and no gap is given where it ends well below the cells' lowest transitions. The index is at 633 nm, from ε∞ in a finite field, with that spectrum's dispersion.", "check_against_measurements": {"summary": "Against measurements on dense films and bulk glasses of oxides and oxynitrides, this method's mean error, and its root-mean-square error in a change, were: density 1% low and 5% (45 cases); Young's modulus 18% low and 21% (29 cases); index 1% high and 3% (34 cases); dielectric constant κ 3% low and 37% (76 cases); Tauc gap 13% low and 23% (31 cases, and 1 with no value). Over amorphous materials of all sorts, they were 1% high and 2% for 50 bond lengths, and 1% high and 13% for 53 coordination numbers. No formation energy or thermal conductivity was compared.", "properties": {"density": {"bar": "met", "least_change_taken_as_resolved": "12%"}, "Young's modulus": {"bar": "missed, with an error in a change of 21% (23% among films), against a bar of 11% and 64% for predicting no change", "least_change_taken_as_resolved": "26%"}, "refractive index": {"bar": "missed, with an error in a change of 4.1% among films, against a bar of 3.5% and 19% for predicting no change", "least_change_taken_as_resolved": "7%"}, "dielectric constant κ": {"bar": "missed, with an error in a change of 37% (45% among films), against a bar of 15% and 90% for predicting no change", "least_change_taken_as_resolved": "45%"}, "Tauc gap": {"bar": "missed, with an error in a change of 23%, against a bar of 9% and 39% for predicting no change", "least_change_taken_as_resolved": "26%"}, "mean bond length": {"bar": "missed, with an error in a change of 2.7% among films, against a bar of 2% and 22% for predicting no change", "least_change_taken_as_resolved": "4%"}, "mean coordination number": {"bar": "missed, with an error in a change of 13% (15% among films), against a bar of 10% and 69% for predicting no change", "least_change_taken_as_resolved": "17%"}}}, "atoms_in_the_cell": {"N": 18, "O": 44, "Si": 20, "Y": 10, "Zr": 8}, "density_g_per_cm3": 3.968, "youngs_modulus_gpa": 107.145, "mean_coordination": 4.921, "mean_bond_length_angstrom": 2.013, "formation_energy_ev_per_atom": -2.708, "static_dielectric_constant": 12.584, "refractive_index": 1.958, "tauc_gap_ev": 3.982, "bulk_modulus_gpa": 92.381, "shear_modulus_gpa": 40.998, "electronic_dielectric_constant": 3.706, "hse06_gap_between_levels_at_gamma_ev": 4.109, "failures": [], "structure_from_the_learned_potential": {"cubic_cell_side_angstrom": 10.954, "positions_angstrom": {"N": [[0.198, 4.312, 1.787], [10.928, 4.86, 10.052], [0.656, 2.924, 7.966], [6.498, 6.708, 2.857], [2.497, 5.03, 9.291], [10.468, 8.413, 2.698], [0.271, 5.108, 4.509], [9.14, 2.386, 2.558], [3.607, 0.069, 10.819], [8.273, 6.597, 0.534], [4.163, 8.878, 1.484], [9.311, 10.597, 4.701], [0.152, 7.384, 5.891], [2.251, 3.454, 3.657], [9.314, 6.933, 8.318], [3.31, 4.677, 1.352], [8.753, 3.713, 8.115], [7.339, 0.559, 6.191]], "O": [[9.776, 1.191, 8.279], [6.197, 2.932, 7.883], [5.075, 5.804, 8.184], [8.105, 9.195, 9.581], [0.322, 5.361, 7.463], [1.563, 0.945, 5.136], [5.155, 6.794, 0.344], [5.33, 5.383, 5.348], [4.491, 8.243, 4.189], [4.866, 3.618, 3.309], [6.584, 9.2, 1.048], [1.67, 9.66, 1.637], [6.433, 4.49, 1.266], [10.429, 9.337, 8.533], [3.315, 0.164, 6.976], [1.484, 10.525, 9.029], [5.493, 0.234, 8.448], [8.655, 5.078, 2.703], [2.44, 5.398, 6.229], [2.219, 9.537, 4.915], [7.508, 1.864, 9.964], [2.295, 2.286, 10.28], [7.004, 9.157, 4.696], [4.073, 3.069, 5.806], [4.268, 0.226, 4.618], [2.455, 8.751, 10.229], [1.167, 7.588, 8.47], [8.298, 9.199, 7.035], [7.929, 6.393, 5.57], [6.672, 3.177, 5.207], [6.989, 4.621, 9.554], [4.966, 2.537, 10.806], [6.747, 1.066, 3.128], [8.798, 3.778, 0.409], [2.344, 7.005, 4.322], [0.012, 8.617, 10.894], [10.657, 1.468, 0.234], [0.078, 0.531, 2.625], [5.077, 8.815, 9.692], [1.643, 7.023, 1.366], [9.741, 2.514, 5.834], [3.447, 1.915, 1.799], [8.705, 0.088, 1.2], [3.517, 8.044, 6.662]], "Si": [[9.899, 2.631, 7.457], [9.501, 3.892, 1.848], [3.461, 3.404, 2.476], [3.584, 1.737, 0.167], [1.265, 6.195, 5.343], [7.395, 3.124, 8.97], [0.913, 4.477, 8.72], [7.37, 5.763, 1.71], [10.847, 6.931, 7.518], [5.358, 8.426, 0.296], [0.877, 8.973, 9.42], [0.909, 4.258, 3.254], [9.005, 8.571, 8.392], [2.866, 0.051, 5.409], [9.884, 1.095, 1.629], [2.96, 9.649, 0.629], [0.678, 8.35, 1.476], [5.193, 3.819, 4.869], [3.159, 8.204, 5.104], [8.019, 10.069, 5.649]], "Y": [[4.0, 6.744, 2.28], [5.314, 1.355, 6.564], [6.951, 4.986, 7.066], [7.015, 2.307, 1.179], [1.826, 3.053, 5.827], [9.593, 6.691, 4.146], [4.903, 4.756, 10.413], [8.699, 8.854, 0.782], [7.692, 0.169, 8.568], [5.603, 10.163, 3.075]], "Zr": [[8.959, 5.415, 9.96], [8.225, 1.702, 4.565], [0.123, 10.134, 3.968], [6.294, 7.158, 4.696], [0.636, 1.358, 9.495], [3.267, 6.307, 7.864], [1.538, 5.238, 0.359], [3.857, 10.215, 8.906]]}}, "structure_relaxed_by_dft": {"cubic_cell_side_angstrom": 10.949, "positions_angstrom": {"N": [[0.187, 4.345, 1.783], [10.922, 4.846, 10.044], [0.662, 2.919, 7.959], [6.494, 6.725, 2.851], [2.506, 5.008, 9.281], [10.459, 8.43, 2.71], [0.271, 5.094, 4.519], [9.153, 2.389, 2.567], [3.632, 0.051, 10.807], [8.285, 6.596, 0.552], [4.161, 8.844, 1.482], [9.31, 10.617, 4.696], [0.159, 7.378, 5.894], [2.233, 3.44, 3.645], [9.291, 6.913, 8.303], [3.29, 4.663, 1.34], [8.753, 3.703, 8.11], [7.337, 0.573, 6.184]], "O": [[9.771, 1.183, 8.257], [6.183, 2.94, 7.887], [5.099, 5.809, 8.179], [8.11, 9.191, 9.582], [0.322, 5.355, 7.465], [1.554, 0.94, 5.121], [5.153, 6.766, 0.351], [5.322, 5.405, 5.348], [4.489, 8.243, 4.199], [4.84, 3.662, 3.308], [6.58, 9.195, 1.029], [1.673, 9.667, 1.629], [6.425, 4.493, 1.275], [10.43, 9.299, 8.51], [3.291, 0.164, 6.976], [1.472, 10.507, 9.031], [5.49, 0.212, 8.435], [8.643, 5.074, 2.716], [2.45, 5.388, 6.23], [2.218, 9.526, 4.911], [7.501, 1.863, 9.954], [2.304, 2.266, 10.265], [7.01, 9.169, 4.682], [4.062, 3.075, 5.798], [4.268, 0.227, 4.621], [2.456, 8.737, 10.224], [1.17, 7.562, 8.479], [8.281, 9.2, 7.033], [7.93, 6.413, 5.563], [6.664, 3.195, 5.207], [6.996, 4.624, 9.555], [4.971, 2.528, 10.807], [6.736, 1.091, 3.119], [8.791, 3.78, 0.414], [2.347, 6.987, 4.328], [0.011, 8.612, 10.893], [10.642, 1.486, 0.231], [0.09, 0.53, 2.608], [5.069, 8.774, 9.674], [1.638, 7.027, 1.386], [9.754, 2.535, 5.82], [3.454, 1.897, 1.8], [8.692, 0.1, 1.2], [3.501, 8.05, 6.676]], "Si": [[9.904, 2.631, 7.447], [9.498, 3.895, 1.856], [3.443, 3.392, 2.469], [3.591, 1.712, 0.163], [1.263, 6.18, 5.355], [7.392, 3.126, 8.962], [0.923, 4.467, 8.717], [7.366, 5.761, 1.722], [10.836, 6.925, 7.52], [5.353, 8.4, 0.292], [0.881, 8.953, 9.421], [0.902, 4.264, 3.247], [8.99, 8.557, 8.383], [2.861, 0.048, 5.405], [9.88, 1.103, 1.628], [2.971, 9.637, 0.629], [0.676, 8.358, 1.49], [5.182, 3.839, 4.87], [3.154, 8.193, 5.11], [8.021, 10.077, 5.642]], "Y": [[4.013, 6.707, 2.295], [5.307, 1.365, 6.574], [6.973, 5.018, 7.07], [7.009, 2.309, 1.17], [1.819, 3.048, 5.819], [9.598, 6.698, 4.147], [4.9, 4.743, 10.398], [8.687, 8.86, 0.799], [7.692, 0.167, 8.57], [5.607, 10.172, 3.072]], "Zr": [[8.96, 5.414, 9.969], [8.211, 1.728, 4.568], [0.136, 10.159, 3.977], [6.293, 7.171, 4.696], [0.637, 1.354, 9.489], [3.278, 6.298, 7.86], [1.535, 5.253, 0.355], [3.856, 10.177, 8.881]]}}, "run_times": ["melt and quench on the learned potential PET-MAD-S 1.6 (with VASP's single points, to correct its pressure), 6 runs (100 to 103 atoms): 3,221 to 3,569 s each on 4 vCPUs (Intel Xeon).", "r²SCAN+rVV10 relaxation in VASP, 6 runs (100 to 103 atoms): 281 to 1,370 s each on 16 vCPUs (AMD EPYC, Intel Xeon).", "r²SCAN response to a field in VASP, 4 runs (100 to 103 atoms): 846 to 2,690 s each on 16 vCPUs (AMD EPYC, Intel Xeon).", "r²SCAN+rVV10 force constants in VASP, 4 runs (100 to 103 atoms): 518 to 1,537 s each on 16 vCPUs (AMD EPYC).", "r²SCAN+rVV10 elastic constants in VASP, 6 runs (100 to 103 atoms): 727 to 1,200 s each on 16 vCPUs (AMD EPYC, Intel Xeon).", "HSE06 levels in VASP, 4 runs (100 to 103 atoms): 209 to 339 s each on 16 vCPUs (AMD EPYC).", "r²SCAN optical spectrum in VASP, 4 runs (100 to 103 atoms): 539 to 1,161 s each on 16 vCPUs (AMD EPYC, Intel Xeon)."]}